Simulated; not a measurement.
{"material": "amorphous SiO₂/largely crystalline HfO₂ with an oxide layer of 50% In and 50% Sn", "family": "dipole layers between amorphous silica and largely crystalline hafnia", "design": {"dopant": "Sn", "codopant": "In", "share": 50}, "added_cations_1e14_per_cm2": {"In": 3.63, "Sn": 3.63}, "method": "Learned potentials made this structure. NEP89 quenched the two films, and PET-MAD relaxed them, and then, with every mass set to 25 u, melted the middle of the stack at 5000 K, held it at 3200 K for 4.5 ps, cooled it to 1400 K in 9 ps and then to 100 K, and relaxed it. r²SCAN at 500 eV (PAW, Γ point, dipole correction) then relaxed it for up to 12 steps, towards 0.12 eV/Å. Atoms tagged 0 stayed where the potentials put them, and those tagged 2 moved as one body. The undoped stacks' and crystalline oxides' values were calculated beforehand in the DFT code, with the same PAW files. A threshold shift is the vacuum step of a blank, which is the same stack with a layer of HfO₂, less this stack's.", "check_against_measurements": "This method missed its check: for six elements, differences between mean shifts were 0.32 V off, where 0.25 was allowed and predicting no change gives 0.44. That supports a large change's direction, and not its size. The other quantities are unchecked. No measured shift was compared for In. No measured shift was compared for Sn.", "limits": "There is no silicon channel, gate metal or fixed charge, and the layer was put at the interface by hand. The potentials have no explicit long-range electrostatics. PET-MAD's energies favour large dipoles more than r²SCAN's do, so it probably exaggerates differences between layers. The slab's free faces can set its gap. The melt's height is fixed by an assumed volume for each oxide, which the added thickness mostly repeats.", "note": "This is one small glass. Its step scatters from glass to glass by 0.6 to 1.2 V, depending on the layer, so only the mean of many is a prediction. A state's shares are as the DFT code divides it among the atoms, and another division would give other shares.", "zero_of_the_shifts": "The blank only adds HfO₂ to HfO₂, which should shift nothing, yet its vacuum step lies 0.26 ± 0.05 V from that of the stack with no layer, for an unknown cause. So the zero of these shifts is unsure by about that much, and those from the blank were mostly more negative than the measured ones. This layer's mean shift is negative from the blank and positive from the stack with no layer, so the calculation doesn't show which way it moves a threshold.", "threshold_shift_of_all_cells_V": {"mean": -0.106, "standard_error": 0.069, "cells": 125, "mean_from_the_stack_with_no_layer": 0.149}, "r2SCAN": {"vacuum_step_hafnia_less_silica_eV": -1.933, "slab_gap_eV": 3.045, "highest_filled_state_shares": {"O": 0.95, "Si": 0.03, "Hf": 0.0, "Sn": 0.01, "In": 0.02}, "lowest_empty_state_shares": {"O": 0.55, "Si": 0.03, "Hf": 0.03, "Sn": 0.31, "In": 0.07}, "threshold_shift_V": 0.315, "largest_force_left_eV_per_angstrom": 0.119, "dopants": {"In": {"effective_coordination_number": 4.99, "oxygen_bond_angstrom": 2.136, "share_of_its_oxygens_on_Si": 0.39, "share_of_its_oxygens_on_Hf": 0.61}, "Sn": {"effective_coordination_number": 4.74, "oxygen_bond_angstrom": 2.013, "share_of_its_oxygens_on_Si": 0.24, "share_of_its_oxygens_on_Hf": 0.59}}, "Si_O_Si_bridges": 40, "oxygens_on_one_Si": 17, "O_O_bonds": 0}, "structure_from_the_learned_potentials": {"cell_angstrom": [10.5, 10.5, 30.0], "elements": "O O O O O O Si Si O Si Si O Si Si O O O Si O O O O O Si O Si O O O O O O Si O O Si Si Si O Si O O O O Si O O O Si O O Si Si Si O Si O O O Si O Si O O O Si O O O Si O O O Hf O Hf O O Hf O O O O O Hf Hf O O O O O O Hf O Hf O O O O Hf O O O O O O Hf Hf Hf Hf O O Hf O O O Hf Hf O O O Hf O O O Hf Hf Hf O Hf O O O Hf Hf O O Hf O O O O O Hf Sn O O O In O O In O O In O O O O O O Sn Sn O Sn In", "tags": "0100101101011100000011111000011001011101100101010000111000100011111111112112211222121222121121121111222111121211222221222121222221211211121121111111111111111111111111", "positions_angstrom": [[6.141, 8.973, 7.755], [5.552, 5.155, 18.756], [9.391, 1.949, 9.515], [10.166, 5.298, 6.709], [0.834, 7.732, 10.334], [6.963, 2.756, 8.867], [8.37, 3.202, 9.597], [9.485, 9.365, 15.581], [1.742, 6.793, 5.937], [4.313, 8.769, 10.948], [8.683, 5.002, 7.315], [7.137, 10.441, 13.293], [7.82, 3.526, 12.653], [10.482, 4.043, 19.681], [5.403, 3.307, 6.91], [3.148, 7.397, 8.114], [1.824, 9.548, 8.438], [3.17, 6.574, 6.709], [3.683, 3.306, 8.887], [4.172, 9.455, 9.504], [3.114, 9.414, 11.852], [9.428, 10.422, 14.331], [9.075, 7.051, 11.576], [3.377, 3.339, 10.499], [4.306, 7.141, 10.724], [0.199, 6.823, 6.459], [8.494, 9.266, 7.031], [4.538, 7.1, 5.98], [6.724, 8.22, 5.46], [3.747, 2.121, 11.676], [8.205, 8.39, 15.763], [7.877, 6.436, 7.094], [0.592, 8.653, 9.025], [1.821, 3.562, 10.702], [10.077, 9.801, 9.508], [9.05, 0.416, 9.993], [0.201, 7.228, 11.751], [6.297, 9.064, 13.086], [7.638, 0.006, 9.269], [7.72, 6.451, 12.234], [5.104, 9.136, 14.125], [3.407, 5.007, 6.96], [8.854, 4.558, 8.888], [0.586, 8.36, 12.87], [5.357, 8.448, 6.398], [6.299, 3.075, 12.618], [4.016, 9.436, 6.74], [1.911, 10.059, 14.363], [8.147, 7.855, 6.249], [7.968, 3.675, 6.629], [6.979, 1.038, 6.922], [7.304, 10.127, 7.742], [1.362, 8.542, 14.281], [5.181, 5.8, 10.388], [6.474, 0.803, 16.425], [4.506, 4.257, 7.876], [0.11, 7.644, 7.861], [5.345, 5.358, 8.79], [7.122, 7.648, 13.159], [3.329, 9.028, 8.188], [9.567, 7.525, 5.481], [6.842, 2.643, 7.257], [8.334, 3.553, 11.143], [9.058, 0.389, 11.618], [0.805, 5.896, 12.315], [8.565, 0.647, 13.141], [4.401, 4.519, 11.032], [1.883, 8.006, 18.965], [6.644, 6.016, 11.071], [7.546, 7.518, 16.968], [1.35, 1.988, 13.377], [0.242, 8.374, 15.453], [10.291, 3.644, 24.539], [4.778, 1.528, 20.329], [9.071, 4.85, 19.098], [10.29, 10.334, 23.013], [5.04, 9.216, 22.726], [3.363, 4.88, 17.113], [5.197, 6.393, 20.369], [5.039, 6.494, 22.527], [5.04, 3.964, 22.717], [6.788, 3.645, 24.536], [4.782, 6.256, 15.486], [8.54, 9.219, 22.72], [4.589, 1.311, 16.382], [6.79, 5.083, 23.007], [10.292, 6.45, 24.478], [10.288, 1.201, 24.49], [6.765, 10.486, 20.942], [1.539, 9.214, 22.722], [10.366, 5.341, 20.957], [3.334, 5.721, 20.829], [1.539, 7.742, 24.11], [3.69, 9.873, 16.892], [1.52, 6.585, 20.345], [8.541, 3.969, 22.724], [5.741, 9.174, 11.563], [5.07, 3.259, 15.462], [10.227, 2.832, 20.841], [6.55, 9.188, 19.232], [5.048, 1.243, 22.529], [8.54, 6.497, 22.524], [3.287, 8.89, 24.54], [8.638, 2.373, 18.87], [3.222, 0.083, 20.839], [3.041, 2.644, 20.216], [5.531, 4.833, 16.685], [1.54, 2.495, 24.115], [8.649, 6.608, 20.33], [5.039, 7.743, 24.113], [1.31, 4.999, 19.115], [4.46, 2.387, 18.148], [10.292, 5.081, 23.007], [3.29, 6.448, 24.482], [1.544, 6.492, 22.524], [10.288, 8.892, 24.537], [3.29, 10.328, 23.012], [8.216, 1.483, 17.128], [6.789, 6.451, 24.481], [6.79, 8.892, 24.539], [8.541, 1.249, 22.529], [1.319, 1.461, 20.398], [1.542, 3.962, 22.72], [5.049, 0.074, 18.989], [3.291, 3.642, 24.537], [3.291, 5.08, 23.007], [8.539, 7.747, 24.109], [5.041, 2.497, 24.111], [3.292, 1.2, 24.482], [8.4, 1.21, 20.467], [1.536, 1.242, 22.532], [8.155, 10.424, 18.843], [8.606, 2.281, 13.402], [6.79, 10.335, 23.014], [7.238, 3.919, 19.124], [10.178, 0.138, 20.782], [8.412, 7.706, 18.39], [8.54, 2.496, 24.116], [4.593, 8.105, 19.552], [6.954, 5.227, 20.858], [6.794, 1.202, 24.489], [6.573, 2.503, 20.386], [7.235, 5.994, 16.652], [2.673, 3.407, 18.216], [0.875, 2.42, 15.316], [6.997, 3.352, 17.255], [0.992, 4.344, 14.831], [3.296, 4.487, 13.451], [4.465, 8.259, 15.784], [6.911, 7.699, 20.525], [10.23, 7.819, 20.328], [2.74, 5.514, 15.177], [9.604, 2.306, 16.034], [0.763, 2.774, 18.744], [10.3, 9.332, 18.827], [1.524, 0.153, 18.837], [2.428, 2.209, 16.536], [4.096, 1.282, 14.251], [9.692, 10.254, 16.928], [6.158, 8.333, 17.345], [2.55, 7.533, 14.749], [3.225, 9.503, 18.896], [2.802, 0.549, 12.903], [8.008, 5.08, 13.14], [4.614, 3.068, 13.481], [1.363, 4.041, 12.625]]}, "structure_after_r2SCAN": {"cell_angstrom": [10.5, 10.5, 30.0], "elements": "O O O O O O Si Si O Si Si O Si Si O O O Si O O O O O Si O Si O O O O O O Si O O Si Si Si O Si O O O O Si O O O Si O O Si Si Si O Si O O O Si O Si O O O Si O O O Si O O O Hf O Hf O O Hf O O O O O Hf Hf O O O O O O Hf O Hf O O O O Hf O O O O O O Hf Hf Hf Hf O O Hf O O O Hf Hf O O O Hf O O O Hf Hf Hf O Hf O O O Hf Hf O O Hf O O O O O Hf Sn O O O In O O In O O In O O O O O O Sn Sn O Sn In", "tags": "0100101101011100000011111000011001011101100101010000111000100011111111112112211222121222121121121111222111121211222221222121222221211211121121111111111111111111111111", "positions_angstrom": [[6.141, 8.973, 7.755], [5.269, 5.38, 18.632], [9.391, 1.949, 9.515], [10.166, 5.298, 6.709], [0.838, 7.744, 10.34], [6.963, 2.756, 8.867], [8.361, 3.201, 9.587], [9.319, 9.475, 15.556], [1.742, 6.793, 5.937], [4.275, 8.769, 10.945], [8.683, 5.002, 7.315], [7.067, 10.497, 13.253], [7.745, 3.579, 12.647], [10.193, 4.254, 19.562], [5.403, 3.307, 6.91], [3.148, 7.397, 8.114], [1.824, 9.548, 8.438], [3.17, 6.574, 6.709], [3.683, 3.306, 8.887], [4.172, 9.455, 9.504], [3.065, 9.43, 11.83], [9.362, 10.511, 14.293], [9.031, 7.034, 11.487], [3.328, 3.353, 10.479], [4.252, 7.143, 10.72], [0.199, 6.823, 6.459], [8.494, 9.266, 7.031], [4.538, 7.1, 5.98], [6.724, 8.22, 5.46], [3.679, 2.129, 11.65], [8.015, 8.528, 15.684], [7.877, 6.436, 7.094], [0.592, 8.653, 9.025], [1.763, 3.57, 10.627], [10.077, 9.801, 9.508], [9.047, 0.415, 9.98], [0.139, 7.249, 11.726], [6.252, 9.098, 13.057], [7.638, 0.006, 9.269], [7.681, 6.491, 12.201], [5.033, 9.167, 14.062], [3.407, 5.007, 6.96], [8.854, 4.558, 8.888], [0.396, 8.41, 12.855], [5.357, 8.448, 6.398], [6.224, 3.153, 12.741], [4.016, 9.436, 6.74], [1.787, 10.101, 14.312], [8.147, 7.855, 6.249], [7.968, 3.675, 6.629], [6.979, 1.038, 6.922], [7.304, 10.127, 7.742], [1.167, 8.617, 14.259], [5.135, 5.81, 10.382], [6.239, 0.959, 16.363], [4.506, 4.257, 7.876], [0.11, 7.644, 7.861], [5.345, 5.358, 8.79], [7.121, 7.707, 13.124], [3.329, 9.028, 8.188], [9.567, 7.525, 5.481], [6.842, 2.643, 7.257], [8.208, 3.556, 11.121], [9.029, 0.396, 11.601], [0.794, 5.958, 12.341], [8.495, 0.7, 13.092], [4.356, 4.527, 11.026], [1.554, 8.237, 18.882], [6.584, 6.039, 11.075], [7.301, 7.667, 16.868], [1.22, 1.983, 13.291], [0.084, 8.49, 15.47], [9.981, 3.888, 24.42], [4.479, 1.75, 20.184], [8.782, 5.053, 18.987], [9.979, 10.579, 22.894], [4.73, 9.461, 22.607], [3.08, 5.068, 17.0], [4.898, 6.612, 20.234], [4.729, 6.739, 22.408], [4.73, 4.209, 22.598], [6.478, 3.89, 24.417], [4.57, 6.337, 15.31], [8.229, 9.464, 22.602], [4.346, 1.426, 16.383], [6.48, 5.328, 22.888], [9.982, 6.695, 24.36], [9.977, 1.446, 24.371], [6.423, 10.7, 20.807], [1.229, 9.459, 22.603], [10.064, 5.573, 20.839], [3.037, 5.952, 20.708], [1.229, 7.987, 23.992], [3.422, 9.982, 16.767], [1.218, 6.783, 20.241], [8.23, 4.214, 22.606], [5.709, 9.178, 11.534], [4.774, 3.364, 15.433], [9.966, 3.074, 20.748], [6.238, 9.399, 19.088], [4.737, 1.488, 22.41], [8.23, 6.741, 22.405], [2.977, 9.135, 24.422], [8.36, 2.578, 18.794], [2.94, 0.301, 20.714], [2.737, 2.868, 20.119], [5.272, 4.985, 16.576], [1.23, 2.74, 23.996], [8.342, 6.825, 20.209], [4.729, 7.988, 23.994], [1.024, 5.201, 19.014], [4.205, 2.633, 18.097], [9.982, 5.326, 22.888], [2.98, 6.692, 24.364], [1.234, 6.736, 22.406], [9.978, 9.136, 24.419], [2.98, 10.573, 22.894], [7.959, 1.674, 17.049], [6.479, 6.696, 24.363], [6.48, 9.137, 24.42], [8.231, 1.494, 22.411], [1.029, 1.693, 20.286], [1.232, 4.207, 22.602], [4.742, 0.303, 18.802], [2.981, 3.886, 24.419], [2.981, 5.325, 22.889], [8.229, 7.991, 23.99], [4.731, 2.742, 23.993], [2.982, 1.444, 24.363], [8.075, 1.4, 20.355], [1.226, 1.487, 22.413], [7.851, 10.623, 18.731], [8.569, 2.328, 13.342], [6.48, 10.579, 22.895], [6.951, 4.124, 19.016], [9.88, 0.362, 20.666], [8.138, 7.874, 18.295], [8.23, 2.741, 23.997], [4.29, 8.327, 19.42], [6.657, 5.452, 20.736], [6.484, 1.446, 24.371], [6.277, 2.712, 20.272], [6.986, 6.144, 16.56], [2.382, 3.606, 18.1], [0.66, 2.438, 15.203], [6.759, 3.526, 17.149], [0.785, 4.344, 14.706], [3.119, 4.483, 13.356], [4.221, 8.346, 15.678], [6.598, 7.922, 20.386], [9.925, 8.03, 20.253], [2.513, 5.565, 15.013], [9.39, 2.393, 15.944], [0.464, 2.981, 18.625], [10.051, 9.527, 18.76], [1.258, 0.384, 18.723], [2.181, 2.317, 16.478], [3.962, 1.318, 14.234], [9.464, 10.39, 16.888], [5.905, 8.484, 17.217], [2.341, 7.596, 14.716], [2.921, 9.709, 18.762], [2.714, 0.563, 12.866], [7.984, 5.131, 13.109], [4.469, 3.108, 13.445], [1.196, 4.031, 12.516]]}, "run_times": ["melt and quench of 2 cells with the learned potential PET-MAD, 64 runs (166 atoms): 2,500 to 6,075 s each on 4 vCPUs (AMD EPYC, Intel Xeon).", "r²SCAN relaxation, 127 runs (166 atoms): 131 to 1,155 s each on 16 vCPUs (AMD EPYC, Intel Xeon).", "HSE06 single point, 4 runs (166 atoms): 437 to 1,219 s each on 16 vCPUs (AMD EPYC, Intel Xeon)."]}